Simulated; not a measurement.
{"formula": "Pb2TiO4", "space_group": "Pnma", "property": "vacancy", "of": {"defect": "O vacancy", "charge": 0}, "method": {"name": "r²SCAN supercell, relaxed in a fixed cell", "program": "dft", "known_error": "In 25 pure metals the vacancy's energy was 0.3 eV from the measured one on average and up to 1.1 eV off, and O's in twelve oxides 0.8 eV and up to 1.9; no alloy or metallic compound was checked, and of magnetic compounds only two oxides, whose O vacancies were 0.3 and 0.9 eV too high."}, "notes": ["Only the neutral defect was calculated, though in a crystal with a gap a charged one may cost less.", "An element's sites are numbered in the order in which the structure lists them.", "The values leave out spin–orbit coupling.", "The remaining notes are on the crystal's structure and ground state.", "The gap in r²SCAN is typically 20 to 30% too narrow, by our tests.", "With spin–orbit coupling a gap in r²SCAN is usually too narrow, so it needn't be nearer the real one than the gap without."], "caution": "The crystal's structure or ground state is in some doubt; see the notes after the results.", "structure": {"cell": {"a": 11.866, "b": 7.437, "c": 5.643}, "sites": [["Pb", "4a", 0, 0, 0], ["Pb", "4c", 0.2194, 0.25, 0.4924], ["Ti", "4c", 0.4015, 0.25, 0.9314], ["O", "4c", 0.0416, 0.25, 0.708], ["O", "4c", 0.4111, 0.25, 0.2548], ["O", "8d", 0.1672, 0.5589, 0.2909]], "relaxed_in": "r²SCAN", "starting_structure": "a calculated one from the Alexandria database"}, "values": {"formation_energy_with_its_atom_put_in_its_element_eV": null, "element_as": null, "change_of_net_moment_muB": null}, "ground_state": {"method": "r²SCAN", "program": "dft", "energy_above_hull_meV_per_atom": 104, "magnetic_order": "none"}, "notes_on_the_results": {"notes": ["Its energy isn't settled. Of the 86 atoms over 5.1 Å away, it moves 49 by more than the 0.5 Å that is allowed. The largest such move is O's 1.11 Å, so the supercell may be too small for it, or the crystal unstable. The crystal itself has a lower form, into which the defect lets it relax. With the atom put back, the supercell of 112 atoms relaxes to 23 meV per atom under the crystal, or 2.56 eV in all. There O has moved furthest, by 0.79 Å, and to within 0.1 Å the space group is Pca2_1. In a supercell of 112 atoms that repeats every 13.5 Å, the calculation gave 4.06 eV for the vacancy on O3, against O₂ molecules. The vacancy is set against the supercell relaxed without it, which lies 2.56 eV under the undistorted crystal. A lone vacancy's energy in this crystal may be very different, so nothing here counts as a value. A learned potential (PET-OMat) finds the crystal itself ready to distort, as DFT does, so DFT started from the undistorted crystal. Other minima weren't looked for, and one may be lower.", "The remaining notes are on the crystal's structure and ground state.", "Another structure of this formula, one built by analogy in space group P4_2/mbc, lies 84 meV per atom below the crystal."]}, "run_times": {"this_property": ["The learned potential PET-OMat, relaxations of a supercell with a vacancy (111 atoms, 3 defect positions): 2.4 min on 16 vCPUs (AMD EPYC).", "r²SCAN relaxation in a fixed cell, 4 runs (4 k-points): from 2.1 min (111 atoms, 15 steps) to 4.4 min (111 atoms, 19 steps) on 16 vCPUs, summing to 11 min.", "r²SCAN single point, 8 runs: from 50 s (112 atoms, 2×2×2 k-mesh) to 1.9 min (111 atoms, 4 k-points, spin-polarised) on 16 vCPUs (Intel Xeon), summing to 10 min.", "r²SCAN single point, 2 runs (28 atoms): 15 s (16 k-points) and 37 s (32 k-points) on 4 vCPUs (Intel Xeon).", "Together these used 6.5 vCPU-hours.", "Its runs, timed or not, include those on the perfect crystal, but not any shared ones behind its element's energy."]}}